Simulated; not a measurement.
{"material": "amorphous Sc₂O₃", "defect": "Al in place of Sc", "method": "These results are calculated by density functional theory, in the hybrid HSE06 unless a key names another functional. The film is modelled by 6 periodic cells, with no surface, which were chosen from 11 for a low energy and a wide gap. First the learned potential PET-MAD-S 1.6 quenched them from the melt at about 300 K/ps, with springs to keep hot anions from pairing. r²SCAN then aged each by keeping whichever of over 100 local disturbances lowered it, and r²SCAN+rVV10 relaxed it to zero stress. Plain r²SCAN then relaxed its atoms once more. Each site is a random Sc atom of a cell. The film only relaxes about the defect, and isn't melted or annealed with it, so an impurity that was there during growth may be bonded otherwise. Our plane-wave PAW DFT code relaxed each charge at fixed volume and spin, first in r²SCAN (500 eV) from distorted starts and from the neighbouring charges' structures, and then in HSE06 (450 eV) from the best of those, at Γ. Spin–orbit coupling and zero-point motion are left out. Charged cells have Kumagai and Oba's correction, and vertical levels that of Gake et al., both in our own code, with the film's dielectric constants from perturbation theory in r²SCAN, at Γ in one to three of its cells.", "known_error": "In our tests, mostly on vacancies, H and main-group guests in oxides and nitrides, a site's thermodynamic level in HSE06 moved by 0.05 eV in VASP at the same structures (root mean square), by 0.2 in a cell four times as large, and by 0.2 with 60% more starts, which moved a mean of six sites by 0.1. Most hardly moved, and a few by 1 eV or more. Those starts moved HSE06's vertical levels by 0.4 eV, and formation energies in both HSE06 and r²SCAN by 0.2, apart from two sites in Si₃N₄. Where we compared them, HSE06's gaps of such cells lay from about 1.5 eV under measured ones (SiO₂ and AlN) to about 1 over (Nb₂O₅), so whether a level near an edge is in a real film's gap isn't settled.", "check_against_measurements": "In HSE06, eleven vertical levels in amorphous oxides were 0.9 eV from measured absorption, photoemission and detrapping energies (root mean square), which misses our bar of 0.6, though an absorption also has the attraction that these leave out. The error in a change was 1.2 eV, against 2.1 for predicting none. HSE06's thermodynamic levels in two silicate glasses failed against redox potentials in melts: under 80% of pairs were in order, and changes were worse than predicting none. A melt compensates each charge and these cells don't, and the errors follow the defect's charge, by about 1 eV for each unit.", "definitions": "A level is the Fermi level at which two relaxed charges are equal in energy, whatever barrier lies between them. A vertical level keeps the atoms of its first charge, and has no attraction between electron and hole. Each method's edges are its own highest filled and lowest empty levels of the same cell with nothing added. They can be tail states, and they and the film's own traps can lie on the miscoordinated atoms that a fast quench leaves. U is the level at which a charge gains an electron less that at which it loses one. It is given only at sites where every carrier is on or beside the defect, and the spin on the Al changes in both steps with no bond between anions made or broken, so its mean needn't be the difference of the mean levels. A carrier counts as spread if under about half of it lies in a sphere of 15 atoms' volume. So small a cell can't hold a shallow, hydrogen-like state. A state with no unpaired electron is spin-restricted. Each method has its own state of each charge, which is the lowest that it found, except that one with a spread carrier has to be 0.7 eV lower to count, and one with a carrier trapped elsewhere 0.5 eV. Charges that weren't tried can be lower, as the film itself can trap further carriers. A bond is any contact within 0.45 Å of the covalent radii's sum that no third atom bridges at over 80°. Formation energies have the Fermi level at the method's own valence edge, and exchange atoms with fcc Al and hcp Sc. They leave out what the glass itself gained, where undoing the defect shows a gain. If the Al held all the change, its formal valence would be the charge plus 3. An atom's spin or share is that in its Voronoi cell.", "charges_tried": ["+1", "0", "−1"], "site": "6 of 6", "place_angstrom": [0.73, 1.2, 3.98], "bonds_of_the_Sc_that_was_there_in_r2scan": "O at 2.03, O at 2.09, O at 2.12, O at 2.15, O at 2.24, O at 2.39, O at 2.42 Å", "the_host_cells_atoms_by_number_of_bonds_in_r2scan": {"O": {"3": 11, "4": 47, "5": 5}, "Sc": {"5": 11, "6": 26, "7": 5}}, "structure_before_relaxing_made_from_the_r2scan_host": {"lattice_angstrom": [[10.749, 0.004, 0.119], [0.006, 10.828, -0.389], [0.119, -0.389, 11.073]], "positions_angstrom": {"O1": [7.87, 3.09, 1.65], "O2": [8.05, 6.37, 4.39], "O3": [10.41, 5.9, 5.78], "O4": [9.61, 8.1, 2.52], "O5": [0.47, 0.42, 10.65], "O6": [5.82, 0.09, 9.94], "O7": [10.68, 8.54, 6.09], "O8": [8.49, 8.98, 4.66], "O9": [9.65, 0.44, 4.93], "O10": [7.33, 9.63, 2.13], "O11": [8.49, 6.71, 7.61], "O12": [3.04, 10.02, 10.82], "O13": [5.06, 10.69, 5.31], "O14": [1.41, 7.15, 3.74], "O15": [2.46, 1.36, 5.03], "O16": [10.0, 0.78, 2.23], "O17": [8.26, 1.19, 7.16], "O18": [8.86, 2.32, 9.85], "O19": [8.72, 3.81, 4.57], "O20": [0.76, 10.02, 3.03], "O21": [8.19, 4.95, 10.36], "O22": [0.47, 8.38, 8.57], "O23": [3.87, 9.91, 2.3], "O24": [2.87, 8.77, 5.28], "O25": [8.31, 9.67, 8.05], "O26": [4.74, 6.94, 1.35], "O27": [3.66, 5.22, 3.93], "O28": [5.63, 8.47, 4.0], "O29": [10.45, 9.1, -0.01], "O30": [10.24, 5.45, 3.1], "O31": [7.9, 7.93, 10.43], "O32": [3.59, 4.81, 8.78], "O33": [10.65, 6.36, 0.24], "O34": [5.71, 0.81, 1.76], "O35": [0.77, 2.86, 8.81], "O36": [5.37, 4.53, 0.22], "O37": [4.52, 6.53, 6.08], "O38": [5.31, 8.5, 7.76], "O39": [2.96, -0.4, 8.24], "O40": [6.33, 2.83, 9.13], "O41": [6.06, 6.21, 9.04], "O42": [3.1, 2.01, 10.81], "O43": [4.62, 3.0, 5.43], "O44": [2.4, 5.02, 1.35], "O45": [8.42, 0.02, 10.83], "O46": [0.68, 5.55, 8.78], "O47": [0.11, 0.12, 7.93], "O48": [1.96, 4.44, 5.77], "O49": [3.23, 2.32, 8.07], "O50": [1.15, 3.18, 3.33], "O51": [1.83, 8.14, 1.21], "O52": [6.68, 4.62, 6.57], "O53": [9.13, 4.09, 7.77], "O54": [2.13, 7.05, 7.15], "O55": [10.56, 2.51, 5.88], "O56": [5.52, 8.52, 10.67], "O57": [10.68, 3.56, 0.59], "O58": [6.91, 1.3, 4.12], "O59": [7.58, 6.55, 1.63], "O60": [3.23, 7.63, 9.7], "O61": [6.18, 4.54, 3.26], "O62": [4.07, 2.88, 2.43], "O63": [1.91, 1.2, 2.07], "Sc64": [10.06, 7.41, 4.41], "Sc65": [0.09, 4.18, 4.66], "Sc66": [9.51, 1.89, 0.65], "Sc67": [7.46, 0.83, 9.07], "Sc68": [2.32, 8.95, 3.33], "Sc69": [8.28, 4.92, 2.87], "Sc70": [6.18, 2.53, 2.78], "Sc71": [9.14, 7.6, 0.65], "Sc72": [4.33, 9.62, 9.21], "Sc73": [4.37, 3.19, 9.66], "Sc74": [5.67, 10.42, 3.31], "Sc75": [9.24, 10.09, 2.96], "Sc76": [8.39, 1.95, 5.29], "Sc77": [3.9, 1.34, 6.37], "Sc78": [4.17, 6.64, 8.16], "Sc79": [3.02, 3.25, 4.24], "Sc80": [0.97, 10.42, 0.84], "Sc81": [5.35, 4.88, 5.12], "Sc82": [6.25, 6.8, 0.02], "Sc83": [10.0, 2.2, 7.77], "Sc84": [7.33, 7.86, 3.26], "Sc85": [7.17, 3.7, -0.13], "Sc86": [10.22, 4.27, 10.02], "Sc87": [0.98, 6.3, 1.9], "Sc88": [4.82, 8.74, 5.77], "Sc89": [7.22, 7.95, 8.52], "Sc90": [1.62, 9.13, 6.96], "Sc91": [6.76, 10.26, 0.19], "Sc92": [7.28, 4.61, 8.44], "Sc93": [1.68, 3.15, 1.28], "Sc94": [10.01, 9.87, 9.41], "Sc95": [1.87, 1.11, 9.23], "Sc96": [1.27, 7.26, 10.09], "Sc97": [8.44, 5.31, 6.04], "Sc98": [4.36, 5.07, 1.99], "Sc99": [3.74, 8.54, 0.66], "Sc100": [2.01, 4.13, 7.79], "Sc101": [3.73, 1.02, 1.32], "Sc102": [9.27, 10.05, 6.22], "Sc103": [10.61, 6.81, 7.54], "Sc104": [2.6, 6.42, 5.29], "Al105": [0.73, 1.2, 3.98]}}, "gap_in_hse06_ev": 5.51, "gap_in_r2scan_ev": 4.24, "levels": [{"charges": "+1/0", "above_valence_edge_in_hse06_ev": 1.21, "below_conduction_edge_in_hse06_ev": 4.3, "above_valence_edge_in_r2scan_ev": 0.55, "notes_on_hse06": ["Here a carrier lies mainly on the film's atoms beyond the defect's first neighbours at charge +1, in a trap that the film has anyway or that the defect made."]}, {"charges": "0/−1", "above_valence_edge_in_hse06_ev": 5.38, "below_conduction_edge_in_hse06_ev": 0.13, "above_valence_edge_in_r2scan_ev": 4.44}], "vertical_levels": [{"from_charge": "−1", "to_charge": "0", "above_valence_edge_in_hse06_ev": 2.82, "below_conduction_edge_in_hse06_ev": 2.69}], "states_in_hse06": [{"charge": "+1", "unpaired_electrons": 1, "carriers": "some trapped elsewhere in the film", "lowest_of_the_charges_tried_at_fermi_levels": "below 1.21 eV", "formation_energy_in_r2scan_ev": 1.59, "correction_included_in_hse06_ev": -0.04, "bonds_of_the_added_Al": "O at 1.85, O at 1.86, O at 1.89, O at 1.95, O at 2.00, O at 2.30 Å", "atoms_with_most_spin": [{"atom": "O55", "spin": 0.69, "from_the_added_atom_angstrom": 3.3, "bonds": "Sc at 2.01, Sc at 2.13, Sc at 2.27 Å"}, {"atom": "O53", "spin": 0.28, "from_the_added_atom_angstrom": 5.5, "bonds": "Sc at 2.07, Sc at 2.11, Sc at 2.29, Sc at 2.60 Å"}], "other_minima": [{"uncorrected_energy_over_this_in_hse06_ev": 0.82, "unpaired_electrons": 1, "carriers": "on or beside the defect"}], "unpaired_electrons_tried_in_either_method": [1], "starts": {"HSE06": 3, "r²SCAN": 12}, "largest_force_ev_per_angstrom": 0.035, "relaxed_positions_of_atoms_that_moved_over_0.15_angstrom": {"O8": [8.6, 9.2, 4.67], "O9": [9.97, 0.78, 4.88], "O15": [2.28, 1.31, 4.95], "O50": [0.99, 2.97, 3.38], "O55": [10.33, 2.89, 6.26], "Sc75": [9.32, 10.24, 3.02], "Sc77": [3.72, 1.28, 6.32], "Sc83": [9.89, 2.14, 8.07], "Sc84": [7.43, 7.96, 3.26], "Sc102": [9.37, 10.15, 6.28], "Al105": [0.9, 1.12, 3.72]}}, {"charge": "0", "unpaired_electrons": 0, "lowest_of_the_charges_tried_at_fermi_levels": "above 1.21 eV and below 5.38 eV", "formation_energy_in_r2scan_ev": 2.14, "bonds_of_the_added_Al": "O at 1.85, O at 1.86, O at 1.89, O at 1.96, O at 2.01, O at 2.26 Å", "other_minima": [{"uncorrected_energy_over_this_in_hse06_ev": 0.29, "unpaired_electrons": 0}], "unpaired_electrons_tried_in_either_method": [0], "starts": {"HSE06": 2, "r²SCAN": 13}, "largest_force_ev_per_angstrom": 0.012, "relaxed_positions_of_atoms_that_moved_over_0.15_angstrom": {"O8": [8.62, 9.17, 4.67], "O9": [10.0, 0.65, 4.86], "O15": [2.3, 1.29, 4.92], "O20": [0.87, 10.12, 2.96], "O21": [7.99, 4.9, 10.45], "O23": [3.94, 9.75, 2.36], "O26": [4.74, 6.83, 1.24], "O28": [5.78, 8.51, 4.06], "O36": [5.22, 4.29, 0.23], "O44": [2.31, 4.94, 1.45], "O49": [3.1, 2.3, 7.99], "O50": [0.99, 2.96, 3.36], "O53": [9.08, 4.26, 8.05], "O55": [10.3, 2.86, 6.15], "Sc71": [9.17, 7.75, 0.72], "Sc75": [9.37, 10.2, 3.0], "Sc76": [8.54, 1.99, 5.26], "Sc77": [3.73, 1.29, 6.29], "Sc83": [9.85, 2.31, 7.94], "Sc84": [7.47, 7.95, 3.31], "Sc85": [7.03, 3.6, -0.13], "Sc86": [10.12, 4.39, 10.05], "Sc102": [9.42, 10.17, 6.26], "Al105": [0.91, 1.1, 3.7]}}, {"charge": "−1", "unpaired_electrons": 1, "carriers": "on or beside the defect", "lowest_of_the_charges_tried_at_fermi_levels": "above 5.38 eV", "formation_energy_in_r2scan_ev": 6.58, "correction_included_in_hse06_ev": 0.16, "bonds_of_the_added_Al": "O at 1.80, O at 1.85, O at 1.86, O at 1.94, Sc at 3.12 Å", "atoms_with_most_spin": [{"atom": "Sc90", "spin": 0.35, "from_the_added_atom_angstrom": 3.1, "bonds": "O at 2.04, O at 2.14, O at 2.17, O at 2.17, O at 2.21, Al at 3.12 Å"}, {"atom": "Al105", "spin": 0.32}], "other_minima": [{"uncorrected_energy_over_this_in_hse06_ev": -0.45, "unpaired_electrons": 1, "carriers": "some trapped elsewhere in the film"}], "unpaired_electrons_tried_in_either_method": [1], "starts": {"HSE06": 2, "r²SCAN": 13}, "largest_force_ev_per_angstrom": 0.029, "relaxed_positions_of_atoms_that_moved_over_0.15_angstrom": {"O4": [9.46, 8.42, 2.72], "O7": [10.47, 8.51, 6.06], "O8": [7.89, 9.23, 4.75], "O9": [9.69, 0.3, 5.06], "O10": [7.12, 9.54, 2.08], "O16": [9.81, 0.62, 2.14], "O20": [1.01, 10.33, 3.24], "O24": [2.79, 8.67, 5.41], "O28": [5.41, 8.38, 3.96], "O30": [10.18, 5.62, 3.07], "O33": [10.65, 6.45, 0.38], "O43": [4.72, 2.9, 5.18], "O44": [2.54, 5.08, 1.08], "O46": [0.48, 5.67, 8.89], "O47": [0.12, 0.23, 8.08], "O50": [1.3, 3.73, 3.1], "O51": [1.9, 8.1, 1.37], "O53": [9.04, 3.97, 7.58], "O54": [2.11, 6.52, 7.21], "O55": [10.65, 2.33, 5.83], "O58": [7.21, 1.16, 4.03], "O63": [1.95, 1.39, 1.95], "Sc71": [9.21, 7.77, 0.83], "Sc75": [8.79, 10.34, 3.06], "Sc79": [2.98, 3.2, 4.06], "Sc80": [0.86, 10.62, 1.09], "Sc86": [10.21, 4.36, 10.15], "Sc87": [1.13, 6.18, 1.94], "Sc90": [1.43, 9.5, 6.84], "Sc100": [1.92, 4.44, 7.76], "Sc102": [8.97, 9.94, 6.21], "Al105": [0.74, 0.73, 4.99]}}]}